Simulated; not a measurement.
{"formula": "CeVI6", "space_group": "P-31m", "property": "electric field gradients and quadrupole couplings", "method": {"name": "r²SCAN+U+rVV10 (U = 1 eV on V)", "program": "dft", "known_error": "In our tests on 74 crystals, none a known magnet or with a U, 83 quadrupole couplings lay typically 10% from the measured ones, but small ones can be far off, and in four salts with nearly degenerate d orbitals Fe's Mössbauer splittings were mostly 1.6 to 3 times too large."}, "notes": ["The gradients are for atoms at rest. Vzz is the tensor's principal value of largest size. A coupling is the size of eQVzz/h, for the isotope's tabulated quadrupole moment Q (Stone, IAEA, INDC(NDS)-0833, 2021).", "Spin–orbit coupling is left out, which can move the gradients at and beside Ce and I. In our tests it moved some heavy elements' by next to nothing, and Bi's in Bi₂Se₃ by over half.", "The gradients are those of the magnetic state, whose order, uneven filling of the orbitals or slight distortion can give a site a gradient or an asymmetry that the structure's symmetry forbids. Where it makes a site's atoms differ, the largest is given. An NQR line leaves out the hyperfine field of that order, which would split it.", "The remaining notes are on the crystal's structure and ground state.", "r²SCAN leaves the 4f electron of trivalent Ce at the Fermi level, which can make an insulator a metal. A partly filled 4f shell has several states in r²SCAN, and a calculation can end in one that is up to 0.1 eV per atom above the lowest.", "Beside the open 4f shell of trivalent Ce, Eu or Yb, the gap in r²SCAN+U+rVV10 usually opens at the 4f levels, and was 4 to 8 times too narrow in our tests on five oxides.", "r²SCAN+U+rVV10 can choose the wrong magnetic order, or give one to a crystal that really has none."], "caution": "The crystal's structure or ground state is in some doubt; see the notes after the results.", "structure": {"cell": {"a": 7.248, "c": 7.088}, "sites": [["Ce", "1a", 0, 0, 0], ["V", "1b", 0, 0, 0.5], ["I", "6k", 0.3234, 0, 0.2691]], "relaxed_in": "r²SCAN+U+rVV10 (U = 1 eV on V)", "starting_structure": "a calculated one from the Alexandria database"}, "values": {"sites": {"Ce": {"Vzz_1e21_V_per_m2": null}, "V": {"Vzz_1e21_V_per_m2": 0.84, "asymmetry": 0.0, "isotope": "51V", "quadrupole_coupling_size_MHz": 1.06, "highest_NQR_line_MHz": 0.227}, "I": {"Vzz_1e21_V_per_m2": -20.2, "asymmetry": 0.74, "Vzz_axis": "at right angles to c", "isotope": "127I", "quadrupole_coupling_size_MHz": 337, "highest_NQR_line_MHz": 92.9}}}, "ground_state": {"method": "r²SCAN+U+rVV10", "program": "dft", "energy_above_hull_meV_per_atom": 53, "magnetic_order": "ferromagnetic"}, "notes_on_the_results": {"notes": ["In 10²¹ V/m², Vzz comes out as −7.69 (asymmetry 0.00) at Ce. That isn't given as a value, since the f shell may be partly filled, and this calculation can't be relied on for which of its orbitals are filled.", "By Löwdin's projections, I's p orbital along the axis of Vzz holds 1.85 electrons, and the two across it 1.70 each on average. These counts move charge from anions to cations, so they compare only between sites with like neighbours, and to about 0.03 electron. In our tests an imbalance of under 0.2 electron followed the gradient poorly.", "The remaining notes are on the crystal's structure and ground state.", "The crystal's relaxation began in space group C2/m with 8 atoms in the primitive cell, and ended within 0.03 Å of the higher symmetry of space group P-31m.", "The electrons with a U may settle in several states, and this is the lowest that a search found in this cell."]}, "run_times": {"this_property": ["r²SCAN+U+rVV10 single point with electric field gradients (8 atoms, 128 k-points, spin-polarised): 2.1 min on 16 vCPUs (Intel Xeon).", "r²SCAN+U+rVV10 single point (8 atoms, 128 k-points, spin-polarised): 96 s on 16 vCPUs (Intel Xeon).", "Together these used 59 vCPU-minutes."]}}